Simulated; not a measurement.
{"formula": "Y4Co3Ga16", "space_group": "P4/mmm", "property": "optical response and colour of a metal", "method": {"name": "r²SCAN", "program": "dft", "known_error": "In our tests on 21 metals, its reflectance near 633 nm missed the measured one by 4 percentage points in the median, but by 19 to 28 in copper, TiN and AuAl₂, and in an earlier test by 38 in VN."}, "notes": ["The spectrum is that of independent particles, without local fields or spin–orbit coupling. The free electrons' damping isn't calculated, but taken as 0.1 eV. The transitions between bands are smeared by 0.1 eV, and their lifetimes, which would smooth peaks and dips, are left out.", "A reflectance is a flat surface's at normal incidence, and the colour is that of its mirror reflection in daylight. They and ε are means over polarisations. The film is free-standing and has that mean ε, and the sunlight is AM1.5G. The sphere is far smaller than the wavelength, and a value for a range is a mean over photon energy. The dip is the lowest clear local minimum from 390 to 750 nm, and its place is only rough.", "The lowest plasmon is taken as the first energy at which ε₁ rises through zero with an ε₂ under 2, or under 5 if that zero is sharp. The strongest peak of energy loss can lie far higher. Over 8 eV ε₁ often grazes zero, so the plasmon can be many eV wide, and another zero could have counted. Its energy hasn't been tested against measurement."], "values": {"unscreened_plasma_energy_of_free_electrons_eV": 2.72, "least_unscreened_plasma_energy_over_polarisations_eV": 1.52, "polarisation_of_plasmon_and_onset": "across c", "lowest_plasmon_eV": 14.8, "interband_onset_eV": null, "reflectance_percent": {"450 nm": 58, "550 nm": 58, "633 nm": 58, "650 nm": 58}, "permittivity_at_633_nm": {"ε1": 5.0, "ε2": 31}, "dip_in_reflectance": {"wavelength_nm": 600, "reflectance_percent": 57}, "interband_ε2": {"0.5 eV": 33, "0.75 eV": 32, "1 eV": 42, "1.25 eV": 38, "1.5 eV": 38, "2 eV": 30, "3 eV": 24, "5 eV": 8.2}, "colour_CIELAB": {"L*": 81, "a*": 0, "b*": 0, "C*": 0}, "sunlight_absorbed_by_an_opaque_piece_percent": 41, "daylight_through_a_10_nm_film_percent": 14, "width_of_hyperbolic_range_eV": 0.0, "absorption_of_a_small_sphere_in_water_um2_per_um3": {"400 to 700 nm": 9.5, "700 to 1350 nm": 3.2}, "mean_interband_ε2_from_800_to_2500_nm": 36}, "structure": {"cell": {"a": 5.978, "c": 11.015}, "sites": [["Y", "4i", 0, 0.5, 0.1953], ["Co", "1a", 0, 0, 0], ["Co", "2e", 0, 0.5, 0.5], ["Ga", "2g", 0, 0, 0.2194], ["Ga", "2h", 0.5, 0.5, 0.1931], ["Ga", "4j", 0.281, 0.281, 0], ["Ga", "8r", 0.2493, 0.2493, 0.3854]], "relaxed_in": "r²SCAN", "starting_structure": "a calculated one from the Materials Project"}, "ground_state": {"method": "r²SCAN", "program": "dft", "energy_above_hull_meV_per_atom": 0, "magnetic_order": "none"}, "notes_on_the_results": {"notes": ["The free electrons' plasma energy is 2.72 eV (3.1 across c and 1.5 along c). The plasmon is given for light polarised across c, where the crystal conducts best. That polarisation's ε₁ first rises through zero at 0.50 eV, but with an ε₂ of 38 that is too damped to count as a plasmon. The lowest zero that is sharp, or has little loss, is the plasmon at 14.80 eV.", "Up to 8 eV, the mean ε₂ of the transitions between bands has a local peak of 43 at 1.1 eV. For light polarised across c, the ε₂ of the transitions between bands is already over 1 at 0.3 eV, the lowest energy that is looked at, so no onset is given. A clear window, in which it stays under 1 just above the plasmon, is looked for only where the plasmon lies under 5 eV.", "At 633 nm, depending on the polarisation, it reflects 56% across c and 61% along c, a contrast of 5 points.", "The absorption of a small sphere of it in water has no strong, clear peak between 0.5 and 5 eV, but rises to 63 μm² per μm³ by 5 eV. The sphere's plasmon needs ε₁ near −3.5 and a small ε₂.", "From 2.21 eV to 2.82 eV, ε₁ is negative for one polarisation and positive for another, and that is the widest of several such stretches. But to count as hyperbolic it has to be larger in size than ε₂ in both, and no such range is 0.05 eV wide. Within that stretch it comes nearest at 2.40 eV, where ε is 1.8 + 27i across c and −1.9 + 31i along c."]}, "run_times": {"this_property": ["r²SCAN single point with independent-particle optics (23 atoms, 150 k-points, 151 empty bands): 80 min on 4 vCPUs (AMD EPYC)."]}}